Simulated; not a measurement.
{"material": "amorphous Zr₅₄Al₄₆ oxide", "family": "optical oxide films and glasses", "design": {"base": "Al", "second": "Zr", "second_percent": 54, "third": null, "third_percent": 0, "fourth": null, "fourth_percent": 0}, "nominal_atomic_percent": {"Al": 16.61, "O": 63.9, "Zr": 19.49}, "method": "One cell of this glass, which learned potentials quenched from the melt and DFT then relaxed. One cell's values scatter about the glass's. Springs kept the hot anions from pairing. So fast a quench leaves more disorder than a real glass has, and the composition may really crystallise or unmix. VASP then calculated the cells in r²SCAN+rVV10 at one k-point, without spin. A cell counts as relaxed if no force is over 0.15 eV/Å. A learned potential proposes how the ions follow a strain or a field, and directions in which it slides are pinned. That can leave one cell's modulus a fifth too high. The moduli are Voigt's averages, an upper bound. Neighbours are counted within 1.32 times the cation's usual distance to its three nearest anions, and their means are over the cations. The mean bond length averages each kind of bond's median. The formation energy is from the elements' crystals and molecules, whose runs had their own cutoff and k-meshes, with no correction. The electrons' responses are plain r²SCAN's. The spectrum is of independent electrons on a finer mesh, with the empty bands raised by HSE06's shift. Tauc's line is fitted where α is 30,000 to 200,000 per cm, and no gap is given where it ends well below the cells' lowest transitions. The index is at 633 nm, from ε∞ in a finite field, with that spectrum's dispersion.", "check_against_measurements": {"summary": "Against measurements on dense films and bulk glasses of oxides and oxynitrides, this method's mean error, and its root-mean-square error in a change, were: density 1% low and 5% (45 cases); Young's modulus 18% low and 21% (29 cases); index 1% high and 3% (34 cases); dielectric constant κ 3% low and 37% (76 cases); Tauc gap 13% low and 23% (31 cases, and 1 with no value). Over amorphous materials of all sorts, they were 1% high and 2% for 50 bond lengths, and 1% high and 13% for 53 coordination numbers. No formation energy or thermal conductivity was compared.", "properties": {"density": {"bar": "met", "least_change_taken_as_resolved": "12%"}, "Young's modulus": {"bar": "missed, with an error in a change of 21% (23% among films), against a bar of 11% and 64% for predicting no change", "least_change_taken_as_resolved": "26%"}, "refractive index": {"bar": "missed, with an error in a change of 4.1% among films, against a bar of 3.5% and 19% for predicting no change", "least_change_taken_as_resolved": "7%"}, "dielectric constant κ": {"bar": "missed, with an error in a change of 37% (45% among films), against a bar of 15% and 90% for predicting no change", "least_change_taken_as_resolved": "57%"}, "Tauc gap": {"bar": "missed, with an error in a change of 23%, against a bar of 9% and 39% for predicting no change", "least_change_taken_as_resolved": "26%"}, "mean bond length": {"bar": "missed, with an error in a change of 2.7% among films, against a bar of 2% and 22% for predicting no change", "least_change_taken_as_resolved": "4%"}, "mean coordination number": {"bar": "missed, with an error in a change of 13% (15% among films), against a bar of 10% and 69% for predicting no change", "least_change_taken_as_resolved": "17%"}}}, "known_limit": "In the comparison with measurements, five of nine films with much La or Zr had a calculated κ of 1.6 to 1.8 times the measured one, though two of LaLuO₃ had a third too little. So a rise in κ that comes from adding either may not be real.", "atoms_in_the_cell": {"Al": 16, "O": 62, "Zr": 19}, "density_g_per_cm3": 4.678, "youngs_modulus_gpa": 133.911, "mean_coordination": 5.743, "mean_bond_length_angstrom": 2.025, "formation_energy_ev_per_atom": -3.462, "static_dielectric_constant": 17.165, "refractive_index": 2.0, "tauc_gap_ev": 5.487, "bulk_modulus_gpa": 113.407, "shear_modulus_gpa": 51.378, "electronic_dielectric_constant": 3.89, "hse06_gap_between_levels_at_gamma_ev": 5.44, "failures": [], "structure_from_the_learned_potential": {"cubic_cell_side_angstrom": 10.408, "positions_angstrom": {"Al": [[8.434, 5.845, 8.922], [8.649, 4.487, 1.241], [6.652, 7.135, 0.28], [4.401, 7.33, 8.432], [3.334, 7.039, 5.951], [6.037, 9.727, 6.527], [7.618, 1.816, 2.218], [1.389, 4.489, 2.531], [1.707, 1.794, 4.308], [5.931, 5.219, 6.457], [1.598, 9.736, 2.227], [2.233, 6.97, 3.318], [0.511, 4.325, 10.0], [6.974, 9.727, 1.71], [7.652, 9.318, 4.333], [7.937, 4.544, 4.226]], "O": [[10.095, 7.431, 5.882], [0.82, 8.115, 2.759], [8.125, 0.252, 2.948], [7.942, 8.222, 1.241], [5.766, 8.993, 0.508], [0.827, 3.668, 7.227], [1.392, 0.121, 3.756], [6.598, 0.408, 5.147], [4.77, 9.05, 8.591], [8.94, 8.223, 3.685], [3.146, 8.566, 2.278], [1.601, 5.595, 9.523], [4.187, 0.772, 9.976], [0.007, 7.888, 0.245], [1.408, 10.183, 6.437], [7.254, 9.938, 7.845], [3.973, 6.667, 4.175], [9.292, 4.174, 9.255], [9.118, 4.461, 5.485], [8.431, 5.401, 2.779], [8.991, 1.736, 7.197], [2.214, 8.021, 4.85], [4.401, 9.041, 5.909], [5.637, 6.345, 1.681], [0.055, 1.107, 9.178], [9.062, 9.986, 5.508], [6.407, 5.283, 4.709], [8.288, 2.856, 1.065], [7.767, 0.163, 0.192], [4.844, 6.543, 6.888], [2.147, 9.593, 9.357], [7.055, 8.362, 5.813], [0.967, 5.62, 3.894], [7.27, 5.091, 7.674], [4.133, 0.714, 3.878], [4.752, 3.875, 6.369], [4.939, 0.748, 7.144], [0.105, 1.957, 5.089], [5.363, 6.379, 9.597], [2.37, 5.51, 6.289], [7.669, 7.506, 8.904], [2.735, 5.64, 2.086], [5.999, 1.13, 1.777], [0.477, 0.041, 1.058], [0.043, 4.835, 1.31], [2.043, 2.911, 2.986], [4.496, 3.882, 1.338], [3.175, 7.387, 10.019], [2.853, 0.474, 1.497], [6.183, 8.977, 3.223], [2.425, 1.637, 8.156], [3.804, 4.186, 8.929], [2.832, 2.205, 5.67], [10.082, 9.044, 8.31], [6.955, 2.751, 6.165], [2.748, 7.817, 7.534], [6.516, 2.282, 9.105], [9.905, 6.406, 8.021], [8.002, 5.82, 0.278], [4.945, 3.168, 3.688], [7.804, 2.842, 3.673], [1.669, 3.149, 0.168]], "Zr": [[1.153, 7.519, 9.009], [8.435, 1.594, 5.22], [6.107, 0.368, 9.322], [7.831, 3.122, 8.043], [4.24, 2.031, 2.124], [8.561, 8.246, 7.25], [0.341, 9.002, 4.785], [2.913, 3.747, 7.253], [3.153, 10.058, 7.51], [0.293, 5.471, 6.011], [9.57, 9.833, 10.107], [3.785, 9.228, 0.298], [0.593, 1.579, 7.133], [4.942, 5.237, 3.085], [9.419, 7.18, 2.081], [4.341, 9.129, 3.906], [1.851, 1.252, 10.151], [3.743, 5.342, 0.073], [5.059, 2.044, 5.426]]}}, "structure_relaxed_by_dft": {"cubic_cell_side_angstrom": 10.387, "positions_angstrom": {"Al": [[8.421, 5.85, 8.911], [8.65, 4.482, 1.218], [6.65, 7.157, 0.273], [4.4, 7.327, 8.417], [3.322, 7.013, 5.939], [6.019, 9.713, 6.524], [7.609, 1.813, 2.209], [1.392, 4.476, 2.523], [1.698, 1.78, 4.303], [5.913, 5.214, 6.437], [1.578, 9.701, 2.222], [2.236, 6.946, 3.309], [0.527, 4.313, 9.959], [6.954, 9.724, 1.706], [7.631, 9.3, 4.325], [7.926, 4.536, 4.218]], "O": [[10.074, 7.41, 5.874], [0.821, 8.081, 2.754], [8.111, 0.26, 2.958], [7.972, 8.262, 1.211], [5.758, 8.961, 0.506], [0.811, 3.645, 7.246], [1.383, 0.114, 3.746], [6.582, 0.405, 5.142], [4.757, 9.052, 8.574], [8.922, 8.214, 3.678], [3.14, 8.534, 2.274], [1.631, 5.566, 9.476], [4.172, 0.791, 9.986], [0.019, 7.831, 0.244], [1.394, 10.156, 6.414], [7.239, 9.924, 7.838], [3.965, 6.648, 4.172], [9.266, 4.179, 9.259], [9.087, 4.44, 5.496], [8.435, 5.382, 2.773], [8.945, 1.737, 7.181], [2.214, 8.002, 4.839], [4.387, 9.032, 5.901], [5.67, 6.343, 1.691], [0.016, 1.075, 9.166], [9.038, 9.958, 5.518], [6.398, 5.281, 4.696], [8.266, 2.858, 1.056], [7.737, 0.202, 0.199], [4.834, 6.54, 6.874], [2.149, 9.57, 9.339], [7.027, 8.344, 5.804], [0.973, 5.599, 3.886], [7.252, 5.114, 7.656], [4.122, 0.709, 3.856], [4.725, 3.881, 6.341], [4.924, 0.759, 7.134], [0.099, 1.956, 5.078], [5.37, 6.372, 9.575], [2.36, 5.49, 6.288], [7.677, 7.522, 8.908], [2.743, 5.621, 2.078], [5.99, 1.113, 1.781], [0.441, 10.386, 1.058], [0.064, 4.833, 1.294], [2.048, 2.898, 2.98], [4.497, 3.871, 1.33], [3.184, 7.37, 9.991], [2.822, 0.451, 1.492], [6.174, 8.963, 3.209], [2.401, 1.621, 8.146], [3.838, 4.16, 8.899], [2.823, 2.195, 5.656], [10.075, 9.018, 8.292], [6.926, 2.766, 6.147], [2.743, 7.806, 7.513], [6.477, 2.319, 9.079], [9.891, 6.38, 8.002], [8.008, 5.845, 0.292], [4.956, 3.157, 3.659], [7.79, 2.84, 3.662], [1.67, 3.131, 0.166]], "Zr": [[1.165, 7.502, 8.984], [8.406, 1.594, 5.203], [6.088, 0.408, 9.303], [7.813, 3.144, 8.024], [4.219, 2.016, 2.098], [8.544, 8.238, 7.217], [0.336, 8.976, 4.782], [2.902, 3.713, 7.251], [3.144, 10.044, 7.485], [0.286, 5.447, 6.032], [9.501, 9.752, 10.096], [3.776, 9.211, 0.304], [0.559, 1.549, 7.13], [4.939, 5.224, 3.066], [9.406, 7.156, 2.074], [4.33, 9.1, 3.903], [1.799, 1.225, 10.138], [3.76, 5.317, 0.054], [5.047, 2.052, 5.399]]}}, "run_times": ["melt and quench on the learned potential PET-MAD-S 1.6 (with VASP's single points, to correct its pressure), 6 runs (97 atoms): 4,286 to 7,092 s each on 4 vCPUs (AMD EPYC, Intel Xeon).", "r²SCAN+rVV10 relaxation in VASP, 6 runs (97 atoms): 200 to 1,588 s each on 16 vCPUs (AMD EPYC, Intel Xeon).", "r²SCAN response to a field in VASP, 4 runs (97 atoms): 1,080 to 1,929 s each on 16 vCPUs (AMD EPYC).", "r²SCAN+rVV10 force constants in VASP, 4 runs (97 atoms): 284 to 438 s each on 16 vCPUs (AMD EPYC, Intel Xeon).", "r²SCAN+rVV10 elastic constants in VASP, 6 runs (97 atoms): 535 to 1,001 s each on 16 vCPUs (AMD EPYC, Intel Xeon).", "HSE06 levels in VASP, 4 runs (97 atoms): 205 to 283 s each on 16 vCPUs (AMD EPYC).", "r²SCAN optical spectrum in VASP, 4 runs (97 atoms): 472 to 980 s each on 16 vCPUs (AMD EPYC, Intel Xeon)."]}